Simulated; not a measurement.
{"formula": "CaSb2O6", "space_group": "P-31m", "property": "point defect", "of": {"defect": "F on O's site"}, "method": {"name": "HSE06 supercell at one k-point, with the atoms held where r²SCAN left them after a search in PBEsol, and corrected for its size", "program": "VASP 6.6.1, with our DFT code for the band gap and the permittivities, and pydefect 0.10.1 for the correction"}, "notes": ["Charges from +1 to −1 were calculated, in a supercell of 72 atoms whose images lie 10.1 Å apart. There, at one mean-value k-point, away from Γ, VASP relaxed eleven defect structures with PBEsol, and then, with r²SCAN, the best at each charge that the defect held. A relaxation stops, often at its first step in the second functional, once it is predicted to gain under 4 meV more in the first or 8 meV in the second, and that gain is counted. One that runs out of steps may have up to 50 meV left. The size correction (after Kumagai and Oba) uses a static permittivity of 7.1 to 9.8 by axis.", "VASP then ran HSE06 on three of the defect's structures and on the perfect cell, with the atoms held. Those are the states that were stable in r²SCAN or might become so, and the hybrid hasn't tested any other charge. The valence-band top is the perfect cell's highest level, moved by r²SCAN's step from its k-point to the true top, and the gap of 4.8 eV is HSE06's by our DFT code. These values leave out spin–orbit coupling, which hardly changes the ground state's gap.", "Only the nearest neighbours are listed, so longer bonds may be left out.", "The remaining notes are on the crystal's structure and ground state.", "The gap in r²SCAN is typically 20 to 30% too narrow, by our tests."], "caution": "Some of these results are doubtful; see the notes after them.", "values": {"host_band_gap_eV": 4.78, "stable_charges": null, "transition_levels": [{"charges": "+1/-1", "above_valence_band_eV": null, "below_conduction_band_eV": null}]}, "structure": {"cell": {"a": 5.257, "c": 5.032}, "sites": [["Ca", "1a", 0, 0, 0], ["Sb", "2d", "1/3", "2/3", 0.5], ["O", "6k", 0.3682, 0, 0.2832]], "relaxed_in": "r²SCAN", "starting_structure": "a measured one from the Crystallography Open Database"}, "ground_state": {"method": "r²SCAN", "program": "our DFT code", "energy_above_hull_meV_per_atom": 0, "magnetic_order": "none"}, "notes_on_the_results": {"notes": ["As the Fermi level rises through the gap, the defect's charge seems to go from +1 to −1. (+1/−1) isn't settled: at a charge of 0, the study in r²SCAN, with self-interaction taken out, traps its electron, and the hybrid binds it less than that study does, and by under 0.6 eV if at all, on a structure from that study. Whatever that state's energy, the charges +1 and −1 cross 4.27 eV above the valence-band top and 0.51 eV below the conduction-band bottom, so the donor level is at least that deep. The charge of −1 may not be stable at all, since the state at a charge of 0 may lie lower.", "Counting from the valence-band top, the study from r²SCAN's energies, in the same gap, has (+1/0) at 3.62 eV. That study's energy at a charge of 0 isn't plain r²SCAN's, whose self-interaction tends to spread a carrier. The trapped electron's energy is taken from its orbital, as calculated in the same structure without that carrier. Not all of that study's levels are settled.", "At a charge of +1, it has 2 Sb at 2.15 Å, 1 Ca at 2.49 Å and 1 O at 2.56 Å, where O had 2 Sb at 1.99 Å, 1 Ca at 2.40 Å and 1 O at 2.58 Å. At a charge of −1, it has 1 Sb at 2.02 Å and 1 Ca at 2.27 Å, where O had 2 Sb at 1.99 Å and 1 Ca at 2.40 Å (of which 1 Sb is now 2.68 Å away), and lies 0.8 Å off the site.", "With self-interaction taken out, the study in r²SCAN traps an electron 1.17 eV from the conduction-band bottom, at a charge of 0. Methods can differ by half an eV or more on such a carrier, even on one structure.", "These further numbers aren't settled. A state at a charge of 0 isn't counted, since a carrier is bound less than in r²SCAN with its self-interaction taken out. If it is counted, then by HSE06's own states, at +1, 0 and −1, the metastable (+1/0) lies 0.44 eV below the conduction-band bottom.", "No starting structure put a second electron into the first one's distortion, so a state with two may lie lower than any here, which would deepen its level or add one.", "HSE06 often makes so wide a gap too narrow, by a few tenths of an eV or, in the widest, by over 2 eV, so levels may lie further from one edge or both than is given, and one just inside the true gap may be missed."], "on_the_method": {"known_error": "Twenty donors' levels were 0.13 eV from measured ones on average, but the eight deeper than 0.1 eV were 0.3 off and the worst 1.2."}}, "run_times": {"this_property": ["Our DFT code, r²SCAN single point (9 atoms, 96 k-points): 4 s on 4 vCPUs (AMD EPYC).", "Our DFT code, HSE06 single point with band energies (9 atoms, 4×4×4 k-mesh, bands at 2 k-points): 21 s on 16 vCPUs (AMD EPYC).", "Our DFT code, r²SCAN single point with band energies (9 atoms, 150 k-points, bands at 4 k-points): 7 s on 4 vCPUs (AMD EPYC).", "Our DFT code, r²SCAN DFPT Γ-point phonons, permittivity and Born charges with their ground state (9 atoms, 96 k-points, further k-points of its own for the field's response): 13 s on 16 vCPUs (AMD EPYC).", "pydefect, finite-size charge corrections, 15 runs: 2 to 3 s each on 4 vCPUs (AMD EPYC), summing to 32 s.", "Its runs, timed or not, include those on the perfect crystal, and the semilocal search for the defect's structures."]}}